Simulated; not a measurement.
{"formula": "PbTi2O5", "space_group": "Pmmn", "property": "band gap's change with temperature", "method": {"name": "the non-adiabatic theory of Allen, Heine and Cardona, with r²SCAN's electrons and harmonic phonons from displaced atoms in a supercell", "program": "VASP 6.6.1, with our DFT code for the Born charges and the electronic permittivity; UPET 0.3.1 for the learned potentials; phonopy 4.13.0 to test the phonons; and our own scripts for the force constants, the longest polar waves and Fröhlich's estimate", "known_error": "In our tests on tetrahedral group IV, III–V and II–VI semiconductors, 12 slopes near 300 K were typically 12% off measurement, mostly too gentle, and 15 zero-point shifts 40% off (most against the values in Miglio et al., arXiv:2011.12765), mostly too large in size, but other crystals may err far more: in LiH the method missed nearly all of the gap's measured fall from 0 to 300 K."}, "notes": ["Each shift, and each change of the cell, is from the static crystal, whose atoms are at rest. A band edge's shift is positive upward in energy. The edges' wave vectors are the ground state's, and a real or warm crystal may order its valleys otherwise. Excitons, spin–orbit coupling and the phonons' anharmonicity are left out.", "The phonons were calculated in one supercell, of 128 atoms and with one wave vector for its electrons, and interpolated to a mesh of 22×8×14, with a correction for longer polar waves.", "A broadening of the levels by 20 meV leaves the polar phonons' part of the slope unsure by about 20%, and usually too steep.", "With Pb, spin–orbit coupling can change an edge and its shift.", "The real gap of some compounds of divalent Pb widens with warming. If this is such a crystal, even the slope's sign may be wrong. After our tests, and with our DFT code, this method gave PbTe +0.03 meV/K in all and −0.08 at a fixed lattice, against a measured +0.3 to +0.5 (quoted in arXiv:1809.02643).", "Fröhlich's binding, αħω, is what the field of the polar phonons alone would give a carrier at its band edge, and is only for comparison. Its mass is the square of the mean of √m over directions and over the edge's bands, a polar phonon's energy from the edge.", "A band edge's k is in the reciprocal vectors of the cell that is given.", "The remaining notes are on the crystal's structure and ground state.", "The gap in r²SCAN is typically 20 to 30% too narrow, by our tests."], "caution": "Some of these results are doubtful; see the notes after them.", "values": {"slope_at_300_K_meV_per_K": null, "zero_point_shift_meV": null, "shift_at_300_K_meV": null, "change_from_0_to_300_K_meV": null, "band_gap_at_300_K_in_r²SCAN_eV": null, "by_vibrations_at_a_fixed_lattice": {"slope_at_300_K_meV_per_K": -0.82, "zero_point_shift_meV": -478, "shift_at_300_K_meV": -627}, "valence_edge_at_a_fixed_lattice": {"at": "a point near k = (0.35, 0, 0)", "slope_at_300_K_meV_per_K": 0.53, "zero_point_shift_meV": 255, "shift_at_300_K_meV": 351}, "conduction_edge_at_a_fixed_lattice": {"at": "Γ", "slope_at_300_K_meV_per_K": -0.29, "zero_point_shift_meV": -222, "shift_at_300_K_meV": -276}, "frohlich_coupling": {"hole": 3.8, "electron": 4.3}, "frohlich_binding_meV": {"hole": 192, "electron": 210}, "frohlich_mass_m_e": {"hole": 1.6, "electron": 2.2}, "mean_electronic_permittivity": 4.8, "mean_static_permittivity": 27.7, "mean_polar_phonon_meV": 50, "mean_phonon_meV": 44, "rms_displacement_along_one_axis_pm": {"O": {"0 K": 6.1, "300 K": 10.1}, "Ti": {"0 K": 3.9, "300 K": 7.7}, "Pb": {"0 K": 3.7, "300 K": 10.7}}}, "structure": {"origin_choice": 2, "cell": {"a": 3.744, "b": 11.586, "c": 5.071}, "sites": [["Pb", "2a", 0.25, 0.25, 0.1214], ["Ti", "4e", 0.25, 0.5954, 0.3965], ["O", "2b", 0.25, 0.75, 0.5317], ["O", "4e", 0.25, 0.0744, 0.4881], ["O", "4e", 0.25, 0.6158, 0.0637]], "relaxed_in": "r²SCAN", "starting_structure": "a calculated one, made by putting other elements into a structure from the Materials Project or the Crystallography Open Database and relaxing it with the learned potential PET-OMat"}, "ground_state": {"method": "r²SCAN", "program": "our DFT code", "energy_above_hull_meV_per_atom": 39, "band_gap_eV": 2.74, "band_gap_with_spin_orbit_eV": 2.72, "magnetic_order": "none"}, "notes_on_the_results": {"notes": ["Relaxed again for the vibrations, in the same cell, the atoms move by up to 0.02 Å.", "The crystal distorts, or has imaginary modes at rest or under a slight strain, in the learned potential PET-OMAD, which relaxes the structure in place of DFT.", "The thermal expansion is left out, since in the learned potential PET-MAD, which relaxes the structure in place of DFT, the crystal's phonons, averaged over its pulls and pushes, have an imaginary mode of 47i cm⁻¹.", "It may be unstable, or turn so under a slight strain, but a potential can also invent such a mode.", "Without the expansion there are no totals, and the values at a fixed lattice aren't those of a real crystal.", "Halving that mesh moves the shifts at 0 and 300 K by 14 and 5 meV, and the slope by 0.07 meV/K.", "In a first supercell, of 64 atoms, a phonon branch came out imaginary or nearly so between the calculated wave vectors, so the run was repeated in one of 128 atoms, whose result this is.", "In the first supercell the gap's shifts at a fixed lattice, at 0 and 300 K, were −480 and −691 meV, with a slope of −1.039 meV/K, and may be far off.", "In VASP's runs for the vibrations, the gap between the wave vectors of the ground state's edges is 2.71 eV before any shift."]}, "run_times": {"this_property": ["Our DFT code, r²SCAN single point (16 atoms, 72 k-points): 9 s on 4 vCPUs (AMD EPYC).", "Our DFT code, r²SCAN DFPT permittivity and Born charges with their ground state (16 atoms, 72 k-points, further k-points of its own for the field's response): 16 s on 16 vCPUs (AMD EPYC).", "The learned potential PET-OMAD, relaxation, and quasi-harmonic phonons in supercells (16-atom unit cell): 4.1 min on 4 vCPUs (AMD EPYC).", "The learned potential PET-MAD, relaxation, and quasi-harmonic phonons in supercells (16-atom unit cell): 3.2 min on 4 vCPUs (AMD EPYC).", "Our DFT code, r²SCAN single point with band energies, 3 runs (16 atoms, 40 k-points): from 9 s (bands at 1 k-point) to 14 s (bands at 12 k-points) on 4 vCPUs (AMD EPYC), summing to 34 s."]}}